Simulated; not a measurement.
{"formula": "C24H24F6PS16", "space_group": "P-1", "property": "Bader charges", "method": {"name": "r²SCAN+rVV10, with Bader's analysis of the density", "program": "our DFT code", "known_error": "In our tests on over 100 crystals, our DFT code's and VASP's mean charges of an element differed by 0.01 e in the median, and by about 0.3 e at most, in perchlorates, where our DFT code's match a calculation with all the electrons."}, "notes": ["Sites are numbered by element in the order of the structure's list, and are given only where an element's atoms differ by 0.05 e or more.", "A Bader charge is not an oxidation state: in a salt it's usually smaller, and in an alloy it also counts how the atoms share the space.", "Our own script averages the atoms' charges, and gives any maximum of the density on a bond between two like atoms of a non-metal or metalloid to those atoms.", "Electrons between the atoms, as in an electride, count as an atom's unless the density has a maximum there."], "values": {"mean_charges_e": {"C": -0.18, "H": 0.06, "P": 3.99, "S": 0.24, "F": -0.83}, "charges_of_unlike_sites_e": {"C1": -0.31, "C2": 0.0, "C3": -0.06, "C4": -0.32, "C5": -0.31, "C6": -0.31, "C7": -0.05, "C8": -0.09, "C9": -0.3, "C10": -0.03, "C11": -0.08, "C12": -0.32, "H1": 0.04, "H2": 0.03, "H3": 0.09, "H4": 0.02, "H5": 0.11, "H6": 0.06, "H7": 0.06, "H8": 0.04, "H9": 0.08, "H10": 0.05, "H11": 0.02, "H12": 0.09, "S1": 0.19, "S2": 0.29, "S3": 0.3, "S4": 0.3, "S5": 0.2, "S6": 0.2, "S7": 0.17, "S8": 0.3}, "mean_basin_volumes_Å3": {"C": 9.3, "H": 6.1, "P": 2.2, "S": 23.6, "F": 15.3}}, "structure": {"cell": {"a": 6.607, "b": 8.974, "c": 15.249, "alpha": 89.97, "beta": 89.24, "gamma": 69.32}, "sites": [["C", "2i", 0.0409, 0.5117, 0.3067], ["C", "2i", 0.0463, 0.4314, 0.1019], ["C", "2i", 0.076, 0.4039, 0.8613], ["C", "2i", 0.12, 0.5494, 0.6868], ["C", "2i", 0.1344, 0.3294, 0.4425], ["C", "2i", 0.2341, 0.2393, 0.5125], ["C", "2i", 0.3104, 0.3741, 0.8343], ["C", "2i", 0.2954, 0.0924, 0.2301], ["C", "2i", 0.3249, 0.0531, 0.6472], ["C", "2i", 0.4505, 0.3778, 0.912], ["C", "2i", 0.4836, 0.9253, 0.8074], ["C", "2i", 0.4905, 0.1091, 0.639], ["H", "2i", -0.0414, 0.4021, 0.0485], ["H", "2i", 0.0661, 0.3418, 0.1522], ["H", "2i", 0.0805, 0.3112, 0.9089], ["H", "2i", 0.2057, 0.4236, 0.0776], ["H", "2i", 0.1848, 0.0963, 0.1769], ["H", "2i", 0.2304, 0.2004, 0.2695], ["H", "2i", 0.3769, 0.2589, 0.8016], ["H", "2i", 0.4474, 0.2868, 0.9592], ["H", "2i", 0.4161, 0.0306, 0.8489], ["H", "2i", 0.3817, 0.6499, 0.1087], ["H", "2i", 0.3928, 0.4943, 0.9439], ["H", "2i", 0.4954, 0.822, 0.8478], ["P", "1a", 0, 0, 0], ["S", "2i", 0.0699, 0.6443, 0.2286], ["S", "2i", 0.1077, 0.6766, 0.5983], ["S", "2i", 0.123, 0.1167, 0.5682], ["S", "2i", 0.245, 0.4502, 0.3849], ["S", "2i", 0.2885, 0.9229, 0.7253], ["S", "2i", 0.2867, 0.9252, 0.2943], ["S", "2i", 0.3389, 0.5199, 0.7555], ["S", "2i", 0.4819, 0.2359, 0.551], ["F", "2i", 0.0616, 0.9099, 0.0934], ["F", "2i", 0.1639, 0.844, 0.9502], ["F", "2i", 0.1948, 0.069, 0.0105]], "relaxed_in": "r²SCAN+rVV10", "starting_structure": "a measured one from the Crystallography Open Database"}, "ground_state": {"method": "r²SCAN+rVV10", "program": "our DFT code", "energy_above_hull_meV_per_atom": 147, "magnetic_order": "none"}, "notes_on_the_results": {"notes": ["The remaining notes are on the crystal's structure and ground state.", "Its volume ends 7% smaller than in the measured structure from which it began. The calculation leaves out thermal and zero-point expansion.", "The ground state's Fermi level lies about 1.2 eV above a gap of about 0.5 eV, with 7 electrons between them for every 71 atoms, and about 0.4 eV below a gap of about 0.9 eV, with 1 hole between them for every 71 atoms."]}, "run_times": {"this_property": ["Our DFT code, r²SCAN+rVV10 single point with Bader charges (71 atoms, 120 k-points): 4.5 min on 16 vCPUs (Intel Xeon)."]}}